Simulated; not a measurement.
{"material": "Ca3Au4", "space_group": "R-3 (148)", "method": "Plane-wave PAW DFT in our DFT code, on a perfect, fully ordered crystal, which may really be disordered, or stable only at another pressure or temperature. The main method, r²SCAN, relaxed it at 0 K within its space group, and searched its primitive cell for a lower electronic or magnetic state. Its Fermi surface is in r²SCAN, PBEsol, LAK (the meta-GGA of Lebeda, Aschebrock and Kümmel), HSE06 and r²SCAN with spin–orbit coupling, all from that structure and any moments, with no further search. Spin–orbit coupling is left out unless it's named. The interpolated bands were cut into sheets at a row of energies, for a thermal mean at 295 K, and Chambers's formula was summed over the electrons' semiclassical orbits on them, without magnetic breakdown. Except in any section on phonons, the scattering isn't calculated. Every state is assumed to have either the same mean free path λ or the same relaxation time, whose size then cancels from the weak-field Hall coefficient. In r²SCAN, PBEsol, LAK, HSE06 and r²SCAN with spin–orbit coupling the sheets are the program's coarser ones, since the run with the usual ones failed. The Hall tensors for assumed scattering in r²SCAN, PBEsol, LAK, HSE06 and r²SCAN with spin–orbit coupling, at 295 K, and any bands' parts of them, come instead from further runs, in which our own code summed the weak-field limit of Chambers's formula over the sheets' triangles, with no orbits. Those sheets were cut at the usual accuracy, though in PBEsol and LAK without the program's optional refinement.", "definitions": "The Hall tensor R is that of E = (R B) × J, and is negative for electrons. Its mean is a third of its trace. The Hall density is 1/|eR|, from that mean, and counts the carriers only for a single round pocket. ρλ is the resistivity times an equal path, and its mean is that of the mean conductivity. The Hall mobility is the size of the mean R over the mean resistivity, so in an anisotropic metal it mixes directions. It's left out where the anisotropy is extreme, or puts it above the mobility for every choice of axes. The ballistic conductance is per area of the named plane. x lies along a, y in the plane of a and b, and z at right angles to both.", "tests": "Our tests, as shares of a Hall tensor's largest component (or of 0.5e-10 m³/C, if that is more), for assumed scattering: in the main method, finer meshes and sheets moved about 4,000 metals' tensors at 0 K by a median 0.3%, about one in 100 by over 10%, and the worst by 56%. Our own sum over the triangles stands in for the orbits where the usual sheets failed, where ρλ differs over tenfold between directions, or where the tensors at 0 and 295 K lie very far apart. In PBEsol, VASP with BoltzTraP2 repeated 131 cells of up to 8 atoms within a median 2.5% for equal paths and 5% for equal times, though a tenth were over about 20% off, and the worst 73%. The finer settings moved the mean transverse magnetoresistance at 100 T nm by a median 0.3% of itself and up to 20%, where it's over 0.001%. HSE06's k-mesh is twice as coarse as the others', and neither it nor the phonons' meshes were tested.", "lab_check": "Our Hall coefficients missed their lab check, which was fixed beforehand for equal paths. In 15 nonmagnetic compounds at room temperature, two of them silicides and none an aluminide, the main method's differed from the measured ones by a median 59%, with one sign wrong, and 5 of 14 elements' signs were wrong too. For equal times the compounds' differed by 57%, with no sign wrong. With the phonons' own scattering they differed by 39%, with no sign wrong, in the 14 that gave a value. Most of the measurements are of films or were read off figures, and three doubtful ones were left out. Other studies of three of our worst misses, which we looked for only afterwards, differ from those used by up to tenfold and lie nearer to ours, so these figures may overstate our errors up to twofold.", "series": ["The Au–Ca system: Hall coefficients"], "doubts": ["Some of these results are doubtful; see the notes after them."], "with_the_phonons'_scattering": "Its phonons weren't calculated, so its stability is unchecked too.", "Hall_coefficient_at_295_K_for_assumed_scattering_1e-10_m3_C": {"r²SCAN": {"equal_mean_free_paths": {"field along a": -2.23, "field along c": -4.13, "mean": -2.86}, "equal_relaxation_times": {"field along a": -2.32, "field along c": -4.89, "mean": -3.18}}, "PBEsol": {"equal_mean_free_paths": {"field along a": -2.1, "field along c": -4.52, "mean": -2.91}, "equal_relaxation_times": {"field along a": -2.75, "field along c": -5.64, "mean": -3.71}}, "LAK": {"equal_mean_free_paths": {"field along a": -2.59, "field along c": -4.82, "mean": -3.33}, "equal_relaxation_times": {"field along a": -2.27, "field along c": -4.59, "mean": -3.04}}, "HSE06": {"equal_mean_free_paths": {"field along a": -0.865, "field along c": -3.49, "mean": -1.74}, "equal_relaxation_times": {"field along a": -1.17, "field along c": -5.1, "mean": -2.48}}, "r²SCAN with spin–orbit coupling": {"equal_mean_free_paths": {"field along a": -1.31, "field along c": -2.45, "mean": -1.69}, "equal_relaxation_times": {"field along a": -2.38, "field along c": -5.2, "mean": -3.32}}}, "its_mean_for_equal_paths": {"sign": "All 5 methods with a value have it negative, though they share that assumption.", "range_across_methods_1e-10_m3_C": 1.64, "as_percent_of_their_mean_size": 65.0}, "from_that_mean": {"r²SCAN": {"sign": "as of electrons", "Hall_density_1e22_per_cm3": 2.18, "Hall_density_per_atom": 0.506, "Hall_mobility_for_each_nm_of_path_cm2_V_s": 1.26}, "PBEsol": {"sign": "as of electrons", "Hall_density_1e22_per_cm3": 2.15, "Hall_density_per_atom": 0.498, "Hall_mobility_for_each_nm_of_path_cm2_V_s": 1.3}, "LAK": {"sign": "as of electrons", "Hall_density_1e22_per_cm3": 1.87, "Hall_density_per_atom": 0.434, "Hall_mobility_for_each_nm_of_path_cm2_V_s": 1.47}, "HSE06": {"sign": "as of electrons", "Hall_density_1e22_per_cm3": 3.59, "Hall_density_per_atom": 0.832, "Hall_mobility_for_each_nm_of_path_cm2_V_s": 0.747}, "r²SCAN with spin–orbit coupling": {"sign": "as of electrons", "Hall_density_1e22_per_cm3": 3.69, "Hall_density_per_atom": 0.855, "Hall_mobility_for_each_nm_of_path_cm2_V_s": 0.633}}, "by_band_in_r²SCAN_for_equal_paths": {"about": "The bands near the Fermi level, upwards in energy, but for those with next to no part. Two that a screw axis sticks together on a face of the zone count as one.", "bands": [{"percent_of_the_conductivity": 3.0, "part_of_the_mean_Hall_coefficient_1e-10_m3_C": 1.35}, {"percent_of_the_conductivity": 47.4, "part_of_the_mean_Hall_coefficient_1e-10_m3_C": 5.99}, {"percent_of_the_conductivity": 44.4, "part_of_the_mean_Hall_coefficient_1e-10_m3_C": -7.34}, {"percent_of_the_conductivity": 4.9, "part_of_the_mean_Hall_coefficient_1e-10_m3_C": -2.71}, {"percent_of_the_conductivity": 0.2, "part_of_the_mean_Hall_coefficient_1e-10_m3_C": -0.144}]}, "magnetoresistance": {"about": "The rise of the resistivity in a field, in % and to no finer than 0.001, for equal paths. It depends only on the field times the path. A mean is over fields and currents along x, y and z. These values have no lab check.", "transverse_mean": {"r²SCAN": {"100 T nm": 4.2, "1000 T nm": 91.0}, "PBEsol": {"100 T nm": 4.4, "1000 T nm": 94.0}, "LAK": {"100 T nm": 3.9, "1000 T nm": 85.0}, "HSE06": {"100 T nm": 4.7, "1000 T nm": 98.0}, "r²SCAN with spin–orbit coupling": {"100 T nm": 3.5, "1000 T nm": 90.0}}, "longitudinal_mean": {"r²SCAN": {"100 T nm": 2.2, "1000 T nm": 37.0}, "PBEsol": {"100 T nm": 2.3, "1000 T nm": 38.0}, "LAK": {"100 T nm": 2.2, "1000 T nm": 36.0}, "HSE06": {"100 T nm": 2.4, "1000 T nm": 40.0}, "r²SCAN with spin–orbit coupling": {"100 T nm": 1.7, "1000 T nm": 33.0}}, "in_r²SCAN_at_100_T_nm": {"field along x": {"current along x": 2.4, "current along y": 4.6, "current along z": 3.9}, "field along y": {"current along x": 4.6, "current along y": 2.4, "current along z": 3.9}, "field along z": {"current along x": 3.9, "current along y": 3.9, "current along z": 1.8}}}, "Fermi_surface": {"r²SCAN": {"rho_lambda_1e-16_ohm_m2": {"along a": 24.3, "along c": 20.0, "mean": 22.7}, "mean_speed_1e5_m_s": 5.77, "ballistic_conductance_1e15_S_m2": {"(0001)": 0.345, "(10-10)": 0.311, "(11-20)": 0.31, "(10-11)": 0.345}}, "PBEsol": {"rho_lambda_1e-16_ohm_m2": {"along a": 23.8, "along c": 19.9, "mean": 22.3}, "mean_speed_1e5_m_s": 5.54, "ballistic_conductance_1e15_S_m2": {"(0001)": 0.35, "(10-10)": 0.317, "(11-20)": 0.315, "(10-11)": 0.349}}, "LAK": {"rho_lambda_1e-16_ohm_m2": {"along a": 23.9, "along c": 20.4, "mean": 22.6}, "mean_speed_1e5_m_s": 5.88, "ballistic_conductance_1e15_S_m2": {"(0001)": 0.34, "(10-10)": 0.316, "(11-20)": 0.314, "(10-11)": 0.343}}, "HSE06": {"rho_lambda_1e-16_ohm_m2": {"along a": 24.4, "along c": 21.3, "mean": 23.3}, "mean_speed_1e5_m_s": 6.71, "ballistic_conductance_1e15_S_m2": {"(0001)": 0.331, "(10-10)": 0.308, "(11-20)": 0.307, "(10-11)": 0.331}}, "r²SCAN with spin–orbit coupling": {"rho_lambda_1e-16_ohm_m2": {"along a": 29.2, "along c": 22.8, "mean": 26.7}, "mean_speed_1e5_m_s": 4.92, "ballistic_conductance_1e15_S_m2": {"(0001)": 0.3, "(10-10)": 0.259, "(11-20)": 0.26, "(10-11)": 0.297}}}, "at_0_K": {"Hall_coefficient_1e-10_m3_C": {"r²SCAN": {"equal_mean_free_paths": {"field along a": -0.797, "field along c": -2.61, "mean": -1.4}, "equal_relaxation_times": {"field along a": -1.74, "field along c": -4.34, "mean": -2.6}}}, "largest_change_of_a_component_with_finer_meshes_and_sheets_in_r²SCAN": {"equal_mean_free_paths": {"1e-10_m3_C": 0.006, "percent_of_the_largest_component": 0.2}, "equal_relaxation_times": {"1e-10_m3_C": 0.017, "percent_of_the_largest_component": 0.4}}}, "copper_calculated_likewise": {"Hall_coefficient_at_295_K_1e-10_m3_C": {"with_the_phonons'_scattering": {"r²SCAN": -0.399, "PBEsol": -0.389, "RPBE": -0.477}, "equal_mean_free_paths": {"r²SCAN": -0.357, "PBEsol": -0.358, "LAK": -0.35, "HSE06": -0.375}, "equal_relaxation_times": {"r²SCAN": -0.452, "PBEsol": -0.453, "LAK": -0.444, "HSE06": -0.472}}, "transverse_magnetoresistance_at_100_T_nm_percent": {"r²SCAN": 0.027, "PBEsol": 0.027, "LAK": 0.027, "HSE06": 0.028}}, "structure_in_r²SCAN": {"conventional_cell": {"lengths_A": [13.7799, 13.7799, 5.9184], "angles_deg": [90.0, 90.0, 120.0]}, "primitive_vectors_A": [[6.89, 3.9779, 1.9728], [-6.89, 3.9779, 1.9728], [0.0, -7.9558, 1.9728]], "fractional_sites": [["Ca", 0.283, 0.4007, 0.0284], ["Ca", 0.0284, 0.283, 0.4007], ["Ca", 0.4007, 0.0284, 0.283], ["Ca", 0.717, 0.5993, 0.9716], ["Ca", 0.9716, 0.717, 0.5993], ["Ca", 0.5993, 0.9716, 0.717], ["Au", 0.0, 0.0, 0.0], ["Au", 0.5, 0.5, 0.5], ["Au", 0.4445, 0.7798, 0.9464], ["Au", 0.9464, 0.4445, 0.7798], ["Au", 0.7798, 0.9464, 0.4445], ["Au", 0.5555, 0.2202, 0.0536], ["Au", 0.0536, 0.5555, 0.2202], ["Au", 0.2202, 0.0536, 0.5555]]}, "notes_on_the_results": {"doubts": ["In HSE06 the program warned of a possible lower state, with a gap or unpaired spins, though true metals can get that warning too. None was searched for.", "In r²SCAN its bands' parts of the mean Hall coefficient for equal paths nearly cancel, so unequal scattering could change even its sign."]}, "run_times": ["r²SCAN relaxation of the crystal, with a search for lower electronic states, in our DFT code (14 atoms): 1,213 s on 32 vCPUs (Intel Xeon).", "r²SCAN Fermi sheets at 295 K, with their orbits in a magnetic field, in our DFT code, in which at least one calculation stopped for want of memory: 621 s on 16 vCPUs (Intel Xeon).", "r²SCAN Fermi sheets at 295 K, with their orbits in a magnetic field, in our DFT code (14 atoms): 183 s on 16 vCPUs (Intel Xeon).", "r²SCAN Fermi sheets at 0 K, with their orbits in a magnetic field, in our DFT code, 2 runs (14 atoms): 74 to 332 s each on 16 vCPUs (AMD EPYC, AMD EPYC 9755).", "PBEsol Fermi sheets at 295 K, with their orbits in a magnetic field, in our DFT code, in which at least one calculation stopped for want of memory: 246 s on 16 vCPUs (Intel Xeon).", "PBEsol Fermi sheets at 295 K, with their orbits in a magnetic field, in our DFT code (14 atoms): 190 s on 16 vCPUs (AMD EPYC 9755).", "LAK Fermi sheets at 295 K, with their orbits in a magnetic field, in our DFT code, in which at least one calculation stopped for want of memory: 325 s on 16 vCPUs (Intel Xeon).", "LAK Fermi sheets at 295 K, with their orbits in a magnetic field, in our DFT code (14 atoms): 127 s on 16 vCPUs (AMD EPYC).", "HSE06 Fermi sheets at 295 K, with their orbits in a magnetic field, in our DFT code, in which at least one calculation stopped for want of memory: 410 s on 16 vCPUs (Intel Xeon).", "HSE06 Fermi sheets at 295 K, with their orbits in a magnetic field, in our DFT code (14 atoms): 393 s on 16 vCPUs (Intel Xeon).", "r²SCAN with spin–orbit coupling Fermi sheets at 295 K, with their orbits in a magnetic field, in our DFT code, in which at least one calculation stopped for want of memory: 998 s on 16 vCPUs (AMD EPYC 9755).", "r²SCAN with spin–orbit coupling Fermi sheets at 295 K, with their orbits in a magnetic field, in our DFT code (14 atoms): 259 s on 16 vCPUs (AMD EPYC).", "r²SCAN Fermi sheets at 295 K, for the sum over their triangles, in our DFT code (14 atoms): 915 s on 16 vCPUs (AMD EPYC).", "PBEsol Fermi sheets at 295 K, for the sum over their triangles, in our DFT code (14 atoms): 145 s on 16 vCPUs (Intel Xeon).", "LAK Fermi sheets at 295 K, for the sum over their triangles, in our DFT code (14 atoms): 121 s on 16 vCPUs (AMD EPYC).", "HSE06 Fermi sheets at 295 K, for the sum over their triangles, in our DFT code, 2 runs (14 atoms): 239 to 7,094 s each on 16 vCPUs (AMD EPYC, Intel Xeon).", "r²SCAN with spin–orbit coupling Fermi sheets at 295 K, for the sum over their triangles, in our DFT code, in which at least one calculation stopped for want of memory, 2 runs: 337 to 420 s each on 16 vCPUs (AMD EPYC, Intel Xeon).", "r²SCAN with spin–orbit coupling Fermi sheets at 295 K, for the sum over their triangles, in our DFT code, 2 runs (14 atoms): 341 to 3,016 s each on 32 vCPUs (Intel Xeon)."]}